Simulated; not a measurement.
{"formula": "Sr2NiTeO6", "space_group": "Fm-3m", "property": "electronic permittivity and Born charges", "method": {"name": "HSE06 perturbation theory, with the ions held, on the structure from r²SCAN+U (U = 2.4 eV on Ni), in its magnetic order and averaged over that order's domains", "program": "dft", "known_error": "In our tests of HSE06 on 15 magnetic insulators, beside four in which it gave no value or didn't finish, the electronic permittivity was typically 6% from the measured one, and no crystal's mean error was much over 10%, except in two compounds of Eu, whose values were 20 and 51% too high."}, "notes": ["The indices and the reflectance, at normal incidence, hold well below the gap and above the vibrations, and the polarisability is by Clausius and Mossotti's relation.", "Tensors have x along a and y in the plane of a and b, and a Born tensor is that of the atom at its site's listed position, with a row for each direction of the field.", "The values leave out spin–orbit coupling.", "The remaining notes are on the crystal's structure and ground state.", "In our tests on oxides of divalent Mn or Ni, the gap in r²SCAN with a U was mostly too narrow, by up to 1.8 eV.", "r²SCAN+U can choose the wrong magnetic order, or give one to a crystal that really has none."], "caution": "Some of these results are doubtful; see the notes after them.", "values": {"electronic_permittivity": 3.78, "refractive_index": 1.94, "principal_refractive_indices": [1.944, 1.944, 1.944], "birefringence": 0.0, "reflectance_below_the_gap": 0.103, "electronic_polarisability_Å3_per_formula_unit": 14.2, "electronic_permittivity_tensor": [[3.78, 0, 0], [0, 3.78, 0], [0, 0, 3.78]], "born_charges_e": [{"site": "Sr", "mean": 2.58}, {"site": "Ni", "mean": 2.48}, {"site": "Te", "mean": 5.05}, {"site": "O", "mean": -2.12, "tensor": [[-2.98, 0, 0], [0, -1.69, 0], [0, 0, -1.69]]}]}, "structure": {"cell": {"a": 7.917}, "sites": [["Sr", "8c", 0.25, 0.25, 0.25], ["Ni", "4a", 0, 0, 0], ["Te", "4b", 0.5, 0.5, 0.5], ["O", "24e", 0.2583, 0, 0]], "relaxed_in": "r²SCAN+U (U = 2.4 eV on Ni)", "starting_structure": "a calculated one from the Materials Project"}, "ground_state": {"method": "r²SCAN+U", "program": "dft", "energy_above_hull_meV_per_atom": 10, "magnetic_order": "antiferromagnetic"}, "notes_on_the_results": {"notes": ["The structure's stability wasn't tested in HSE06. In r²SCAN+U a vibration at Γ is imaginary, at 130i cm⁻¹.", "The remaining notes are on the crystal's structure and ground state.", "The crystal lies 10 meV per atom above another structure of this formula, one from the Materials Project in space group C2/m."]}, "run_times": {"this_property": ["HSE06 single point (20 atoms, 36 k-points, spin-polarised): 24 s on 16 vCPUs (AMD EPYC).", "HSE06 DFPT permittivity and Born charges with their ground state (20 atoms, 36 k-points, spin-polarised): 12 min on 32 vCPUs (AMD EPYC).", "Together these used 6.8 vCPU-hours."]}}